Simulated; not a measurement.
{"formula": "Ti3GeO8", "space_group": "C222", "property": "point defect", "of": {"defect": "N on O's site", "site": ["O", "4g", 0, 0.2047, 0]}, "method": {"name": "HSE06 supercell at one k-point, with the atoms held where r²SCAN left them after a search in PBEsol, and corrected for its size", "program": "VASP 6.6.1, with our DFT code for the band gap and the permittivities, and pydefect 0.10.1 for the correction", "known_error": "Only two deep acceptors' levels were checked, which were 0.06 and 0.13 eV deeper than measured."}, "notes": ["VASP then ran HSE06 on six of the defect's structures and on the perfect cell, with the atoms held. Those are the states that were stable in r²SCAN or might become so, and the hybrid hasn't tested any other charge. The valence-band top is the perfect cell's highest level, moved by r²SCAN's step from its k-point to the true top, and the gap of 4.0 eV is HSE06's by our DFT code.", "In such a compound of Ti, HSE06's gap may be too wide as well as too narrow, and the levels' depths err with it.", "The remaining notes are on the crystal's structure and ground state.", "The gap in r²SCAN is typically 20 to 30% too narrow, by our tests."], "caution": "Some of these results are doubtful; see the notes after them.", "values": {"host_band_gap_eV": 3.96, "stable_charges": [3, 2, -1], "further_charges_may_be_stable": true, "transition_levels": [{"charges": "+3/+2", "above_valence_band_eV": 1.13, "below_conduction_band_eV": 2.83}, {"charges": "+2/-1", "above_valence_band_eV": 1.91, "below_conduction_band_eV": 2.05}]}, "structure": {"cell": {"a": 5.296, "b": 9.565, "c": 5.297}, "sites": [["Ti", "2a", 0, 0, 0], ["Ti", "4k", 0.25, 0.25, 0.7498], ["Ge", "2c", 0.5, 0, 0.5], ["O", "4g", 0, 0.2047, 0], ["O", "4h", 0, 0.301, 0.5], ["O", "8l", 0.2472, 0.4593, 0.7456]], "relaxed_in": "r²SCAN", "starting_structure": "a calculated one from the Alexandria database"}, "ground_state": {"method": "r²SCAN", "program": "our DFT code", "energy_above_hull_meV_per_atom": 30, "magnetic_order": "none"}, "notes_on_the_results": {"notes": ["Charges from +3 to −1 were calculated, in a supercell of 72 atoms whose images lie 9.6 Å apart. There, at one mean-value k-point, away from Γ, VASP relaxed 19 defect structures with PBEsol, and then, with r²SCAN, the best at each charge that the defect held. A relaxation stops, often at its first step in the second functional, once it is predicted to gain under 4 meV more in the first or 8 meV in the second, and that gain is counted. One that runs out of steps may have up to 50 meV left. The size correction (after Kumagai and Oba) uses a static permittivity of 21 to 34 by axis. Of three sites it is on the one that is lowest at a charge of −1, by 0.12 and 0.16 eV in PBEsol. Its other charges were started only there, and on another site its levels may differ.", "As the Fermi level rises through the gap, the defect's charge goes from +3 to +2, then −1. (+3/+2) lies 1.13 eV above the valence-band top and 2.83 eV below the conduction-band bottom. (+2/−1) lies 1.91 eV above the valence-band top and 2.05 eV below the conduction-band bottom. It takes more than one electron at once (negative U), and there the charge +1 lies 0.93 eV higher and 0 lies 0.30 eV higher.", "Counting from the valence-band top, the study from r²SCAN's energies, in the same gap, has (+3/+2) at 1.06 eV; (+2/−1) at 1.75 eV.", "At a charge of −1, it has 3 Ti at 1.88 Å, where O had 3 Ti at 1.92 to 1.96 Å. At a charge of +2, with one unpaired electron and 64% of the atoms' spin on one N, it has 1 O at 1.37 Å and 1 Ti at 2.03 Å, where O had 3 Ti at 1.92 to 1.96 Å (of which 2 Ti are now 2.21 to 2.30 Å away), and one O atom has moved 1.0 Å towards the defect's site. At a charge of +3, it has 1 O at 1.26 Å and 1 Ti at 2.07 Å, where O had 3 Ti at 1.92 to 1.96 Å (of which 2 Ti are now 2.28 to 2.61 Å away), and lies 0.3 Å off the site, and one O atom has moved 1.2 Å towards the defect's site.", "At a charge of +3, HSE06 leaves a force of 1.4 eV/Å, net of any in the perfect cell, on an atom, so that state might gain up to some tenths of an eV by relaxing.", "No charge more positive than +3 was calculated, though it may reach one, so a level may be missing. Only the nearest neighbours are listed, so longer bonds may be left out."]}, "run_times": {"this_property": ["Our DFT code, r²SCAN single point (12 atoms, 72 k-points): 13 s on 4 vCPUs (Intel Xeon Platinum 8259CL).", "Our DFT code, HSE06 single point with band energies (12 atoms, 90 k-points, bands at 4 k-points): 68 s on 16 vCPUs (AMD EPYC).", "Our DFT code, r²SCAN single point with band energies (12 atoms, 162 k-points, bands at 4 k-points): 10 s on 4 vCPUs (AMD EPYC 9R45).", "Our DFT code, r²SCAN DFPT Γ-point phonons, permittivity and Born charges with their ground state (12 atoms, 5×5×5 k-mesh, further k-points of its own for the field's response): 3.0 min on 4 vCPUs (Intel Xeon Platinum 8488C).", "pydefect, finite-size charge corrections, 32 runs: 2 to 4 s each on 4 vCPUs, summing to 83 s.", "Its runs, timed or not, include those on the perfect crystal, and the semilocal search for the defect's structures."]}}